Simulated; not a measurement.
{"material": "amorphous In₀.₆Y₀.₄O₁.₅ on GaN", "family": "amorphous insulators on GaN and silicon carbide", "design": {"channel": "GaN", "host": "In", "guest": "Y", "share": 0.4, "nitrogen": 0}, "what": "one periodic stack of amorphous In₀.₆Y₀.₄O₁.₅ and GaN(0001), with two interfaces", "formula": "Ga120In28Y18H18N120O78", "method": "Quenched from the melt with the learned potential PET-MAD, and partly relaxed in r²SCAN with the channel's inner planes held. The barriers use this stack's line-up, HSE06 edges for the channel, and dielectric-dependent PBE0 edges for the vibrating glass. The channel is two mirrored halves, whose backs are capped with hydrogen and face each other across a gap.", "check_against_measurements": {"summary": "Barriers for holes were compared with 18 photoemission values from three groups, mostly of simple oxides on GaN. A change of insulator within one group's values was 0.63 eV off, against 1.03 eV for predicting no change, but among the metal oxides alone it was hardly better than predicting no change. Barriers for electrons failed the same check (1.6 eV off, no better than no change), and oxynitrides, the interface's own dipole and the other properties are unchecked.", "properties": {"barrier for holes": {"bar": "missed, with an error in a change of 0.63 eV, where 0.5 was allowed and predicting no change gives 1.03", "least_change_taken_as_resolved": "0.65 eV"}}, "failed": {"barrier for electrons": "an error in a change of 1.63 eV, against a bar of 0.50 and 1.60 for predicting no change"}}, "known_limit": "Against 12 measured cases on GaN and SiC, ten of this method's conduction edges were within about 0.8 eV, as often high as low. MgO's was about 3 eV too low, and that of an oxide of Al and Ti 1.5 eV too high. So a change in the barrier for electrons between insulators was no better than predicting none.", "caveats": ["By our own rule, a cell is partly crystallised if its cations' strongest Bragg peak is over half a perfect crystal's. Glassy ones have 0.15 to 0.4 of it, and some lie between.", "The hybrid's gaps of these glasses can miss those of real films by about 2 eV either way. Silica's is 9.9 eV against a measured 8.9 (Afanas'ev and Stesmans, 2000), and MgO's barriers on GaN are 2.3 eV for holes and 0.1 for electrons, against a measured 1.2 and 2.8 (Supardan and colleagues, 2019)."], "quench_ps": 13.8, "partly_crystallised": false, "strongest_bragg_peak_of_the_cations": 0.183, "barriers_ev": {"electrons": -1.022, "holes": 1.622}, "r2scan_gap_at_one_k_point_ev": 1.288, "largest_force_left_ev_angstrom": 0.081, "structure_from_learned_potential": {"lattice_angstrom": [[9.567, 5.524, 0.0], [-9.567, 5.524, 0.0], [0.0, 0.0, 47.828]], "sites_fractional": [["Ga", 0.0063, 0.5024, 0.5877], ["Ga", 0.1693, 0.8371, 0.5883], ["Ga", 0.0033, 0.0067, 0.588], ["Ga", 0.1696, 0.3405, 0.5875], ["Ga", 0.3384, 0.6797, 0.5871], ["Ga", 0.34, 0.1699, 0.5871], ["Ga", 0.5018, 0.5041, 0.5877], ["Ga", 0.6704, 0.8355, 0.5858], ["Ga", 0.5042, 0.0071, 0.585], ["Ga", 0.6704, 0.3373, 0.5868], ["Ga", 0.8372, 0.6738, 0.5869], ["Ga", 0.8367, 0.1715, 0.5857], ["N", 0.1677, 0.6711, 0.5735], ["N", 0.334, 0.0023, 0.573], ["N", 0.1725, 0.1735, 0.5744], ["N", 0.3367, 0.5073, 0.5742], ["N", 0.5066, 0.8404, 0.5724], ["N", 0.5033, 0.3386, 0.5736], ["N", 0.6684, 0.6674, 0.5734], ["N", 0.8371, 0.0033, 0.5731], ["N", 0.6717, 0.1742, 0.5722], ["N", 0.8391, 0.5063, 0.5742], ["N", 0.0033, 0.8395, 0.5739], ["N", 0.0045, 0.3371, 0.5729], ["Ga", 0.1665, 0.6673, 0.5329], ["Ga", 0.3327, 0.9999, 0.5325], ["Ga", 0.1674, 0.1676, 0.5332], ["Ga", 0.3337, 0.5009, 0.5331], ["Ga", 0.5007, 0.8339, 0.5322], ["Ga", 0.5004, 0.334, 0.5328], ["Ga", 0.6668, 0.6663, 0.5325], ["Ga", 0.8342, 0.0004, 0.5325], ["Ga", 0.6675, 0.1679, 0.5321], ["Ga", 0.8345, 0.5009, 0.5331], ["Ga", 0.0008, 0.8344, 0.533], ["Ga", 0.0009, 0.3341, 0.5324], ["N", 0.0, 0.5, 0.5189], ["N", 0.1667, 0.8333, 0.5189], ["N", 0.0, 0.0, 0.5189], ["N", 0.1667, 0.3333, 0.5189], ["N", 0.3333, 0.6667, 0.5189], ["N", 0.3333, 0.1667, 0.5189], ["N", 0.5, 0.5, 0.5189], ["N", 0.6667, 0.8333, 0.5189], ["N", 0.5, 0.0, 0.5189], ["N", 0.6667, 0.3333, 0.5189], ["N", 0.8333, 0.6667, 0.5189], ["N", 0.8333, 0.1667, 0.5189], ["Ga", 0.0, 0.5, 0.478], ["Ga", 0.1667, 0.8333, 0.478], ["Ga", 0.0, 0.0, 0.478], ["Ga", 0.1667, 0.3333, 0.478], ["Ga", 0.3333, 0.6667, 0.478], ["Ga", 0.3333, 0.1667, 0.478], ["Ga", 0.5, 0.5, 0.478], ["Ga", 0.6667, 0.8333, 0.478], ["Ga", 0.5, 0.0, 0.478], ["Ga", 0.6667, 0.3333, 0.478], ["Ga", 0.8333, 0.6667, 0.478], ["Ga", 0.8333, 0.1667, 0.478], ["N", 0.1667, 0.6667, 0.4646], ["N", 0.3333, 1.0, 0.4646], ["N", 0.1667, 0.1667, 0.4646], ["N", 0.3333, 0.5, 0.4646], ["N", 0.5, 0.8333, 0.4646], ["N", 0.5, 0.3333, 0.4646], ["N", 0.6667, 0.6667, 0.4646], ["N", 0.8333, 1.0, 0.4646], ["N", 0.6667, 0.1667, 0.4646], ["N", 0.8333, 0.5, 0.4646], ["N", 0.0, 0.8333, 0.4646], ["N", 1.0, 0.3333, 0.4646], ["Ga", 0.1667, 0.6667, 0.4237], ["Ga", 0.3333, 1.0, 0.4237], ["Ga", 0.1667, 0.1667, 0.4237], ["Ga", 0.3333, 0.5, 0.4237], ["Ga", 0.5, 0.8333, 0.4237], ["Ga", 0.5, 0.3333, 0.4237], ["Ga", 0.6667, 0.6667, 0.4237], ["Ga", 0.8333, 1.0, 0.4237], ["Ga", 0.6667, 0.1667, 0.4237], ["Ga", 0.8333, 0.5, 0.4237], ["Ga", 0.0, 0.8333, 0.4237], ["Ga", 1.0, 0.3333, 0.4237], ["N", 0.0, 0.5, 0.4103], ["N", 0.1667, 0.8333, 0.4103], ["N", 0.0, 0.0, 0.4103], ["N", 0.1667, 0.3333, 0.4103], ["N", 0.3333, 0.6667, 0.4103], ["N", 0.3333, 0.1667, 0.4103], ["N", 0.5, 0.5, 0.4103], ["N", 0.6667, 0.8333, 0.4103], ["N", 0.5, 0.0, 0.4103], ["N", 0.6667, 0.3333, 0.4103], ["N", 0.8333, 0.6667, 0.4103], ["N", 0.8333, 0.1667, 0.4103], ["Ga", 0.0, 0.5, 0.3694], ["Ga", 0.1667, 0.8333, 0.3694], ["Ga", 0.0, 0.0, 0.3694], ["Ga", 0.1667, 0.3333, 0.3694], ["Ga", 0.3333, 0.6667, 0.3694], ["Ga", 0.3333, 0.1667, 0.3694], ["Ga", 0.5, 0.5, 0.3694], ["Ga", 0.6667, 0.8333, 0.3694], ["Ga", 0.5, 0.0, 0.3694], ["Ga", 0.6667, 0.3333, 0.3694], ["Ga", 0.8333, 0.6667, 0.3694], ["Ga", 0.8333, 0.1667, 0.3694], ["N", 0.1667, 0.6667, 0.356], ["N", 0.3333, 1.0, 0.356], ["N", 0.1667, 0.1667, 0.356], ["N", 0.3333, 0.5, 0.356], ["N", 0.5, 0.8333, 0.356], ["N", 0.5, 0.3333, 0.356], ["N", 0.6667, 0.6667, 0.356], ["N", 0.8333, 1.0, 0.356], ["N", 0.6667, 0.1667, 0.356], ["N", 0.8333, 0.5, 0.356], ["N", 0.0, 0.8333, 0.356], ["N", 1.0, 0.3333, 0.356], ["H", 0.3333, 1.0, 0.3347], ["H", 0.1667, 0.1667, 0.3347], ["H", 0.3333, 0.5, 0.3347], ["H", 0.5, 0.8333, 0.3347], ["H", 0.6667, 0.6667, 0.3347], ["H", 0.6667, 0.1667, 0.3347], ["H", 0.8333, 0.5, 0.3347], ["H", 0.0, 0.8333, 0.3347], ["H", 1.0, 0.3333, 0.3347], ["Ga", 0.9959, 0.4955, 0.9996], ["Ga", 0.1619, 0.8269, 0.0011], ["Ga", 0.998, 0.9993, 1.0], ["Ga", 0.1631, 0.3337, 0.0008], ["Ga", 0.3317, 0.6652, 0.9991], ["Ga", 0.3309, 0.1627, 0.9989], ["Ga", 0.495, 0.4975, 0.9991], ["Ga", 0.6606, 0.8306, 0.9985], ["Ga", 0.4976, 0.9983, 0.0016], ["Ga", 0.662, 0.3287, 0.0023], ["Ga", 0.8287, 0.6657, 0.9982], ["Ga", 0.8301, 0.1646, 0.9982], ["N", 0.1633, 0.6604, 0.0136], ["N", 0.3282, 0.9972, 0.0135], ["N", 0.1661, 0.1657, 0.0129], ["N", 0.3315, 0.5, 0.0136], ["N", 0.4974, 0.8307, 0.0136], ["N", 0.4944, 0.3308, 0.0134], ["N", 0.6621, 0.6649, 0.0123], ["N", 0.8286, 0.9967, 0.0124], ["N", 0.6663, 0.164, 0.0143], ["N", 0.8309, 0.5, 0.0129], ["N", 0.995, 0.8307, 0.0134], ["N", 0.9945, 0.3297, 0.0135], ["Ga", 0.1666, 0.6654, 0.0541], ["Ga", 0.3326, 0.0001, 0.0542], ["Ga", 0.1669, 0.1665, 0.0538], ["Ga", 0.3335, 0.5005, 0.054], ["Ga", 0.4999, 0.8325, 0.0541], ["Ga", 0.4987, 0.3332, 0.0541], ["Ga", 0.6663, 0.6667, 0.0534], ["Ga", 0.8324, 0.9996, 0.0535], ["Ga", 0.6675, 0.1662, 0.0545], ["Ga", 0.8339, 0.501, 0.0539], ["Ga", 0.9989, 0.8328, 0.0539], ["Ga", 0.9989, 0.3327, 0.054], ["N", 0.0, 0.5, 0.0677], ["N", 0.1667, 0.8333, 0.0677], ["N", 0.0, 0.0, 0.0677], ["N", 0.1667, 0.3333, 0.0677], ["N", 0.3333, 0.6667, 0.0677], ["N", 0.3333, 0.1667, 0.0677], ["N", 0.5, 0.5, 0.0677], ["N", 0.6667, 0.8333, 0.0677], ["N", 0.5, 0.0, 0.0677], ["N", 0.6667, 0.3333, 0.0677], ["N", 0.8333, 0.6667, 0.0677], ["N", 0.8333, 0.1667, 0.0677], ["Ga", 0.0, 0.5, 0.1086], ["Ga", 0.1667, 0.8333, 0.1086], ["Ga", 0.0, 0.0, 0.1086], ["Ga", 0.1667, 0.3333, 0.1086], ["Ga", 0.3333, 0.6667, 0.1086], ["Ga", 0.3333, 0.1667, 0.1086], ["Ga", 0.5, 0.5, 0.1086], ["Ga", 0.6667, 0.8333, 0.1086], ["Ga", 0.5, 0.0, 0.1086], ["Ga", 0.6667, 0.3333, 0.1086], ["Ga", 0.8333, 0.6667, 0.1086], ["Ga", 0.8333, 0.1667, 0.1086], ["N", 0.1667, 0.6667, 0.122], ["N", 0.3333, 1.0, 0.122], ["N", 0.1667, 0.1667, 0.122], ["N", 0.3333, 0.5, 0.122], ["N", 0.5, 0.8333, 0.122], ["N", 0.5, 0.3333, 0.122], ["N", 0.6667, 0.6667, 0.122], ["N", 0.8333, 1.0, 0.122], ["N", 0.6667, 0.1667, 0.122], ["N", 0.8333, 0.5, 0.122], ["N", 0.0, 0.8333, 0.122], ["N", 1.0, 0.3333, 0.122], ["Ga", 0.1667, 0.6667, 0.1629], ["Ga", 0.3333, 1.0, 0.1629], ["Ga", 0.1667, 0.1667, 0.1629], ["Ga", 0.3333, 0.5, 0.1629], ["Ga", 0.5, 0.8333, 0.1629], ["Ga", 0.5, 0.3333, 0.1629], ["Ga", 0.6667, 0.6667, 0.1629], ["Ga", 0.8333, 1.0, 0.1629], ["Ga", 0.6667, 0.1667, 0.1629], ["Ga", 0.8333, 0.5, 0.1629], ["Ga", 0.0, 0.8333, 0.1629], ["Ga", 1.0, 0.3333, 0.1629], ["N", 0.0, 0.5, 0.1763], ["N", 0.1667, 0.8333, 0.1763], ["N", 0.0, 0.0, 0.1763], ["N", 0.1667, 0.3333, 0.1763], ["N", 0.3333, 0.6667, 0.1763], ["N", 0.3333, 0.1667, 0.1763], ["N", 0.5, 0.5, 0.1763], ["N", 0.6667, 0.8333, 0.1763], ["N", 0.5, 0.0, 0.1763], ["N", 0.6667, 0.3333, 0.1763], ["N", 0.8333, 0.6667, 0.1763], ["N", 0.8333, 0.1667, 0.1763], ["Ga", 0.0, 0.5, 0.2172], ["Ga", 0.1667, 0.8333, 0.2172], ["Ga", 0.0, 0.0, 0.2172], ["Ga", 0.1667, 0.3333, 0.2172], ["Ga", 0.3333, 0.6667, 0.2172], ["Ga", 0.3333, 0.1667, 0.2172], ["Ga", 0.5, 0.5, 0.2172], ["Ga", 0.6667, 0.8333, 0.2172], ["Ga", 0.5, 0.0, 0.2172], ["Ga", 0.6667, 0.3333, 0.2172], ["Ga", 0.8333, 0.6667, 0.2172], ["Ga", 0.8333, 0.1667, 0.2172], ["N", 0.1667, 0.6667, 0.2306], ["N", 0.3333, 1.0, 0.2306], ["N", 0.1667, 0.1667, 0.2306], ["N", 0.3333, 0.5, 0.2306], ["N", 0.5, 0.8333, 0.2306], ["N", 0.5, 0.3333, 0.2306], ["N", 0.6667, 0.6667, 0.2306], ["N", 0.8333, 1.0, 0.2306], ["N", 0.6667, 0.1667, 0.2306], ["N", 0.8333, 0.5, 0.2306], ["N", 0.0, 0.8333, 0.2306], ["N", 1.0, 0.3333, 0.2306], ["H", 0.3333, 1.0, 0.2519], ["H", 0.1667, 0.1667, 0.2519], ["H", 0.3333, 0.5, 0.2519], ["H", 0.5, 0.8333, 0.2519], ["H", 0.6667, 0.6667, 0.2519], ["H", 0.6667, 0.1667, 0.2519], ["H", 0.8333, 0.5, 0.2519], ["H", 0.0, 0.8333, 0.2519], ["H", 1.0, 0.3333, 0.2519], ["Y", 0.8561, 0.5179, 0.6482], ["O", 0.0501, 0.1869, 0.6826], ["O", 0.5028, 0.7167, 0.9028], ["O", 0.2226, 0.3732, 0.7898], ["Y", 0.3291, 0.5533, 0.6498], ["O", 0.987, 0.4821, 0.9601], ["O", 0.5488, 0.07, 0.906], ["O", 0.2794, 0.8325, 0.914], ["O", 0.1266, 0.5177, 0.9058], ["O", 0.8425, 0.1628, 0.9596], ["Y", 0.016, 0.317, 0.9297], ["In", 0.6682, 0.6838, 0.6513], ["O", 0.9359, 0.6511, 0.908], ["O", 0.1642, 0.3444, 0.963], ["In", 0.9202, 0.4522, 0.7635], ["O", 0.0083, 0.4685, 0.8053], ["In", 0.6388, 0.7498, 0.7608], ["O", 0.1722, 0.3521, 0.6272], ["In", 0.2517, 0.8734, 0.7442], ["O", 0.5564, 0.2735, 0.844], ["O", 0.8356, 0.1686, 0.6237], ["O", 0.2279, 0.7448, 0.7768], ["O", 0.7171, 0.1505, 0.8004], ["In", 0.3508, 0.1804, 0.8308], ["O", 0.9884, 0.6842, 0.6797], ["In", 0.1617, 0.6516, 0.9396], ["O", 0.1032, 0.4742, 0.7423], ["O", 0.8392, 0.8304, 0.6847], ["O", 0.9477, 0.6134, 0.7364], ["O", 0.4981, 0.0025, 0.9639], ["In", 0.4717, 0.5168, 0.7099], ["O", 0.1631, 0.4771, 0.6832], ["In", 0.8252, 0.65, 0.7081], ["O", 0.5086, 0.6675, 0.6801], ["Y", 0.8894, 0.7697, 0.8716], ["In", 0.8732, 0.018, 0.7032], ["O", 0.497, 0.9225, 0.6758], ["O", 0.349, 0.7098, 0.6244], ["O", 0.5442, 0.2885, 0.735], ["In", 0.0668, 0.1177, 0.8787], ["O", 0.1698, 0.8498, 0.6266], ["O", 0.4985, 0.5086, 0.6275], ["O", 0.0019, 0.4823, 0.6262], ["In", 0.8315, 0.9888, 0.9396], ["O", 0.105, 0.9579, 0.893], ["O", 0.8718, 0.3999, 0.6851], ["In", 0.7861, 0.343, 0.8231], ["O", 0.9171, 0.9581, 0.8516], ["O", 0.7804, 0.1218, 0.6828], ["O", 0.516, 0.03, 0.6226], ["In", 0.8158, 0.0886, 0.7655], ["O", 0.656, 0.3181, 0.9643], ["In", 0.7373, 0.1425, 0.8834], ["O", 0.3381, 0.6849, 0.9608], ["O", 0.7148, 0.9012, 0.7903], ["Y", 0.6253, 0.6481, 0.9283], ["O", 0.9978, 0.9963, 0.9614], ["Y", 0.3099, 0.5825, 0.7776], ["Y", 0.9691, 0.3046, 0.6555], ["In", 0.077, 0.5864, 0.705], ["O", 0.8254, 0.8275, 0.9128], ["O", 0.3956, 0.219, 0.7879], ["O", 0.4385, 0.6623, 0.7381], ["O", 0.8967, 0.251, 0.848], ["Y", 0.8022, 0.4737, 0.9371], ["O", 0.1971, 0.2282, 0.8436], ["In", 0.6915, 0.2328, 0.704], ["O", 0.6786, 0.8329, 0.6244], ["O", 0.9953, 0.1384, 0.7389], ["O", 0.7055, 0.9215, 0.7321], ["O", 0.6788, 0.3587, 0.6251], ["In", 0.1256, 0.3321, 0.7166], ["O", 0.7224, 0.4024, 0.7846], ["In", 0.3164, 0.3266, 0.941], ["Y", 0.1988, 0.7368, 0.8206], ["Y", 0.523, 0.732, 0.8584], ["O", 0.6449, 0.9591, 0.8573], ["O", 0.8231, 0.4991, 0.8528], ["O", 0.2097, 0.0303, 0.6768], ["Y", 0.4759, 0.8562, 0.9317], ["O", 0.3381, 0.1647, 0.9586], ["O", 0.2601, 0.7769, 0.7084], ["In", 0.4821, 0.8364, 0.7132], ["O", 0.4836, 0.4963, 0.9604], ["In", 0.5545, 0.4274, 0.7691], ["O", 0.2984, 0.9699, 0.837], ["O", 0.5161, 0.5754, 0.7861], ["In", 0.6267, 0.4359, 0.8713], ["O", 0.6771, 0.5246, 0.676], ["O", 0.8152, 0.6605, 0.9593], ["O", 0.5115, 0.1872, 0.6804], ["In", 0.9821, 0.5258, 0.8803], ["O", 0.8961, 0.1173, 0.9033], ["Y", 0.0183, 0.8621, 0.6536], ["O", 0.6567, 0.5971, 0.7356], ["O", 0.1817, 0.2708, 0.9085], ["In", 0.5103, 0.1626, 0.9399], ["In", 0.2487, 0.9046, 0.878], ["O", 0.648, 0.829, 0.9585], ["O", 0.6552, 0.6362, 0.865], ["In", 0.3528, 0.1791, 0.7094], ["Y", 0.1747, 0.1785, 0.7695], ["O", 0.3076, 0.3383, 0.7339], ["Y", 0.1938, 0.1898, 0.6496], ["O", 0.0211, 0.023, 0.6264], ["O", 0.358, 0.1765, 0.6262], ["O", 0.1363, 0.7969, 0.9637], ["Y", 0.3566, 0.9712, 0.6539], ["O", 0.9746, 0.1328, 0.797], ["O", 0.842, 0.69, 0.6266], ["O", 0.477, 0.9839, 0.7429], ["O", 0.3706, 0.3489, 0.6792], ["O", 0.5938, 0.4284, 0.9135], ["In", 0.5213, 0.3418, 0.6505], ["In", 0.0786, 0.3183, 0.8213], ["Y", 0.6606, 0.9948, 0.6454], ["O", 0.0818, 0.7221, 0.8585], ["O", 0.7775, 0.2415, 0.7447], ["O", 0.8307, 0.3414, 0.904], ["Y", 0.5656, 0.1608, 0.7704], ["In", 0.8021, 0.0244, 0.8267], ["O", 0.2203, 0.04, 0.7416], ["Y", 0.0187, 0.8466, 0.9353], ["O", 0.3427, 0.6669, 0.8263]]}, "structure_after_r2scan": {"lattice_angstrom": [[9.567, 5.524, 0.0], [-9.567, 5.524, 0.0], [0.0, 0.0, 47.828]], "sites_fractional": [["Ga", 0.0058, 0.5003, 0.5875], ["Ga", 0.1679, 0.8351, 0.588], ["Ga", 0.0023, 0.0046, 0.5876], ["Ga", 0.1686, 0.3384, 0.5871], ["Ga", 0.3381, 0.6787, 0.5871], ["Ga", 0.3392, 0.1681, 0.5867], ["Ga", 0.5007, 0.5023, 0.5874], ["Ga", 0.6697, 0.8335, 0.5855], ["Ga", 0.5035, 0.0057, 0.5846], ["Ga", 0.6694, 0.3358, 0.5864], ["Ga", 0.8363, 0.6722, 0.5866], ["Ga", 0.835, 0.1687, 0.5855], ["N", 0.1674, 0.6696, 0.5736], ["N", 0.3331, 0.0007, 0.5729], ["N", 0.1718, 0.1718, 0.5743], ["N", 0.3358, 0.5061, 0.5743], ["N", 0.5062, 0.8392, 0.5724], ["N", 0.5025, 0.3371, 0.5736], ["N", 0.6676, 0.6657, 0.5733], ["N", 0.8364, 0.0014, 0.573], ["N", 0.6708, 0.1728, 0.5722], ["N", 0.8387, 0.5049, 0.5742], ["N", 0.0025, 0.8378, 0.5738], ["N", 0.0031, 0.3347, 0.5729], ["Ga", 0.1666, 0.6672, 0.5328], ["Ga", 0.3326, 0.9997, 0.5323], ["Ga", 0.1673, 0.1675, 0.533], ["Ga", 0.3336, 0.5009, 0.533], ["Ga", 0.5006, 0.8338, 0.5321], ["Ga", 0.5003, 0.3339, 0.5326], ["Ga", 0.6667, 0.6662, 0.5324], ["Ga", 0.8341, 0.0002, 0.5324], ["Ga", 0.6674, 0.1677, 0.5319], ["Ga", 0.8345, 0.5009, 0.533], ["Ga", 0.0007, 0.8342, 0.5329], ["Ga", 0.0007, 0.3338, 0.5323], ["N", 0.0, 0.5, 0.5189], ["N", 0.1667, 0.8333, 0.5189], ["N", 0.0, 0.0, 0.5189], ["N", 0.1667, 0.3333, 0.5189], ["N", 0.3333, 0.6667, 0.5189], ["N", 0.3333, 0.1667, 0.5189], ["N", 0.5, 0.5, 0.5189], ["N", 0.6667, 0.8333, 0.5189], ["N", 0.5, 0.0, 0.5189], ["N", 0.6667, 0.3333, 0.5189], ["N", 0.8333, 0.6667, 0.5189], ["N", 0.8333, 0.1667, 0.5189], ["Ga", 0.0, 0.5, 0.478], ["Ga", 0.1667, 0.8333, 0.478], ["Ga", 0.0, 0.0, 0.478], ["Ga", 0.1667, 0.3333, 0.478], ["Ga", 0.3333, 0.6667, 0.478], ["Ga", 0.3333, 0.1667, 0.478], ["Ga", 0.5, 0.5, 0.478], ["Ga", 0.6667, 0.8333, 0.478], ["Ga", 0.5, 0.0, 0.478], ["Ga", 0.6667, 0.3333, 0.478], ["Ga", 0.8333, 0.6667, 0.478], ["Ga", 0.8333, 0.1667, 0.478], ["N", 0.1667, 0.6667, 0.4646], ["N", 0.3333, 1.0, 0.4646], ["N", 0.1667, 0.1667, 0.4646], ["N", 0.3333, 0.5, 0.4646], ["N", 0.5, 0.8333, 0.4646], ["N", 0.5, 0.3333, 0.4646], ["N", 0.6667, 0.6667, 0.4646], ["N", 0.8333, 1.0, 0.4646], ["N", 0.6667, 0.1667, 0.4646], ["N", 0.8333, 0.5, 0.4646], ["N", 0.0, 0.8333, 0.4646], ["N", 1.0, 0.3333, 0.4646], ["Ga", 0.1667, 0.6667, 0.4237], ["Ga", 0.3333, 1.0, 0.4237], ["Ga", 0.1667, 0.1667, 0.4237], ["Ga", 0.3333, 0.5, 0.4237], ["Ga", 0.5, 0.8333, 0.4237], ["Ga", 0.5, 0.3333, 0.4237], ["Ga", 0.6667, 0.6667, 0.4237], ["Ga", 0.8333, 1.0, 0.4237], ["Ga", 0.6667, 0.1667, 0.4237], ["Ga", 0.8333, 0.5, 0.4237], ["Ga", 0.0, 0.8333, 0.4237], ["Ga", 1.0, 0.3333, 0.4237], ["N", 0.0, 0.5, 0.4103], ["N", 0.1667, 0.8333, 0.4103], ["N", 0.0, 0.0, 0.4103], ["N", 0.1667, 0.3333, 0.4103], ["N", 0.3333, 0.6667, 0.4103], ["N", 0.3333, 0.1667, 0.4103], ["N", 0.5, 0.5, 0.4103], ["N", 0.6667, 0.8333, 0.4103], ["N", 0.5, 0.0, 0.4103], ["N", 0.6667, 0.3333, 0.4103], ["N", 0.8333, 0.6667, 0.4103], ["N", 0.8333, 0.1667, 0.4103], ["Ga", 0.0, 0.5, 0.3694], ["Ga", 0.1667, 0.8333, 0.3694], ["Ga", 0.0, 0.0, 0.3694], ["Ga", 0.1667, 0.3333, 0.3694], ["Ga", 0.3333, 0.6667, 0.3694], ["Ga", 0.3333, 0.1667, 0.3694], ["Ga", 0.5, 0.5, 0.3694], ["Ga", 0.6667, 0.8333, 0.3694], ["Ga", 0.5, 0.0, 0.3694], ["Ga", 0.6667, 0.3333, 0.3694], ["Ga", 0.8333, 0.6667, 0.3694], ["Ga", 0.8333, 0.1667, 0.3694], ["N", 0.1667, 0.6667, 0.356], ["N", 0.3333, 1.0, 0.356], ["N", 0.1667, 0.1667, 0.356], ["N", 0.3333, 0.5, 0.356], ["N", 0.5, 0.8333, 0.356], ["N", 0.5, 0.3333, 0.356], ["N", 0.6667, 0.6667, 0.356], ["N", 0.8333, 1.0, 0.356], ["N", 0.6667, 0.1667, 0.356], ["N", 0.8333, 0.5, 0.356], ["N", 0.0, 0.8333, 0.356], ["N", 1.0, 0.3333, 0.356], ["H", 0.3333, 1.0, 0.3347], ["H", 0.1667, 0.1667, 0.3347], ["H", 0.3333, 0.5, 0.3347], ["H", 0.5, 0.8333, 0.3347], ["H", 0.6667, 0.6667, 0.3347], ["H", 0.6667, 0.1667, 0.3347], ["H", 0.8333, 0.5, 0.3347], ["H", 0.0, 0.8333, 0.3347], ["H", 1.0, 0.3333, 0.3347], ["Ga", 0.9966, 0.4949, 0.9996], ["Ga", 0.1631, 0.827, 0.001], ["Ga", 0.9989, 0.9991, 0.0004], ["Ga", 0.1636, 0.3332, 0.0011], ["Ga", 0.3324, 0.6647, 0.9992], ["Ga", 0.3318, 0.1625, 0.9993], ["Ga", 0.4954, 0.4964, 0.9995], ["Ga", 0.6616, 0.8306, 0.999], ["Ga", 0.4982, 0.9966, 0.002], ["Ga", 0.6627, 0.3285, 0.0019], ["Ga", 0.8295, 0.6647, 0.9984], ["Ga", 0.8309, 0.1646, 0.9984], ["N", 0.164, 0.6603, 0.0134], ["N", 0.3293, 0.9969, 0.0135], ["N", 0.167, 0.1655, 0.013], ["N", 0.3321, 0.4996, 0.0136], ["N", 0.4979, 0.8294, 0.0137], ["N", 0.4957, 0.3302, 0.0135], ["N", 0.6632, 0.6645, 0.0123], ["N", 0.8295, 0.9968, 0.0126], ["N", 0.6666, 0.1639, 0.0141], ["N", 0.8315, 0.4992, 0.0127], ["N", 0.996, 0.8301, 0.0132], ["N", 0.9952, 0.3297, 0.0136], ["Ga", 0.1666, 0.6654, 0.0541], ["Ga", 0.3327, 0.0, 0.0543], ["Ga", 0.1671, 0.1666, 0.0541], ["Ga", 0.3335, 0.5006, 0.0541], ["Ga", 0.4998, 0.8323, 0.0543], ["Ga", 0.4989, 0.333, 0.0542], ["Ga", 0.6664, 0.6666, 0.0536], ["Ga", 0.8324, 0.9997, 0.0537], ["Ga", 0.6676, 0.1664, 0.0545], ["Ga", 0.8338, 0.5007, 0.0539], ["Ga", 0.999, 0.8326, 0.054], ["Ga", 0.9989, 0.3328, 0.0542], ["N", 0.0, 0.5, 0.0677], ["N", 0.1667, 0.8333, 0.0677], ["N", 0.0, 0.0, 0.0677], ["N", 0.1667, 0.3333, 0.0677], ["N", 0.3333, 0.6667, 0.0677], ["N", 0.3333, 0.1667, 0.0677], ["N", 0.5, 0.5, 0.0677], ["N", 0.6667, 0.8333, 0.0677], ["N", 0.5, 0.0, 0.0677], ["N", 0.6667, 0.3333, 0.0677], ["N", 0.8333, 0.6667, 0.0677], ["N", 0.8333, 0.1667, 0.0677], ["Ga", 0.0, 0.5, 0.1086], ["Ga", 0.1667, 0.8333, 0.1086], ["Ga", 0.0, 0.0, 0.1086], ["Ga", 0.1667, 0.3333, 0.1086], ["Ga", 0.3333, 0.6667, 0.1086], ["Ga", 0.3333, 0.1667, 0.1086], ["Ga", 0.5, 0.5, 0.1086], ["Ga", 0.6667, 0.8333, 0.1086], ["Ga", 0.5, 0.0, 0.1086], ["Ga", 0.6667, 0.3333, 0.1086], ["Ga", 0.8333, 0.6667, 0.1086], ["Ga", 0.8333, 0.1667, 0.1086], ["N", 0.1667, 0.6667, 0.122], ["N", 0.3333, 1.0, 0.122], ["N", 0.1667, 0.1667, 0.122], ["N", 0.3333, 0.5, 0.122], ["N", 0.5, 0.8333, 0.122], ["N", 0.5, 0.3333, 0.122], ["N", 0.6667, 0.6667, 0.122], ["N", 0.8333, 1.0, 0.122], ["N", 0.6667, 0.1667, 0.122], ["N", 0.8333, 0.5, 0.122], ["N", 0.0, 0.8333, 0.122], ["N", 1.0, 0.3333, 0.122], ["Ga", 0.1667, 0.6667, 0.1629], ["Ga", 0.3333, 1.0, 0.1629], ["Ga", 0.1667, 0.1667, 0.1629], ["Ga", 0.3333, 0.5, 0.1629], ["Ga", 0.5, 0.8333, 0.1629], ["Ga", 0.5, 0.3333, 0.1629], ["Ga", 0.6667, 0.6667, 0.1629], ["Ga", 0.8333, 1.0, 0.1629], ["Ga", 0.6667, 0.1667, 0.1629], ["Ga", 0.8333, 0.5, 0.1629], ["Ga", 0.0, 0.8333, 0.1629], ["Ga", 1.0, 0.3333, 0.1629], ["N", 0.0, 0.5, 0.1763], ["N", 0.1667, 0.8333, 0.1763], ["N", 0.0, 0.0, 0.1763], ["N", 0.1667, 0.3333, 0.1763], ["N", 0.3333, 0.6667, 0.1763], ["N", 0.3333, 0.1667, 0.1763], ["N", 0.5, 0.5, 0.1763], ["N", 0.6667, 0.8333, 0.1763], ["N", 0.5, 0.0, 0.1763], ["N", 0.6667, 0.3333, 0.1763], ["N", 0.8333, 0.6667, 0.1763], ["N", 0.8333, 0.1667, 0.1763], ["Ga", 0.0, 0.5, 0.2172], ["Ga", 0.1667, 0.8333, 0.2172], ["Ga", 0.0, 0.0, 0.2172], ["Ga", 0.1667, 0.3333, 0.2172], ["Ga", 0.3333, 0.6667, 0.2172], ["Ga", 0.3333, 0.1667, 0.2172], ["Ga", 0.5, 0.5, 0.2172], ["Ga", 0.6667, 0.8333, 0.2172], ["Ga", 0.5, 0.0, 0.2172], ["Ga", 0.6667, 0.3333, 0.2172], ["Ga", 0.8333, 0.6667, 0.2172], ["Ga", 0.8333, 0.1667, 0.2172], ["N", 0.1667, 0.6667, 0.2306], ["N", 0.3333, 1.0, 0.2306], ["N", 0.1667, 0.1667, 0.2306], ["N", 0.3333, 0.5, 0.2306], ["N", 0.5, 0.8333, 0.2306], ["N", 0.5, 0.3333, 0.2306], ["N", 0.6667, 0.6667, 0.2306], ["N", 0.8333, 1.0, 0.2306], ["N", 0.6667, 0.1667, 0.2306], ["N", 0.8333, 0.5, 0.2306], ["N", 0.0, 0.8333, 0.2306], ["N", 1.0, 0.3333, 0.2306], ["H", 0.3333, 1.0, 0.2519], ["H", 0.1667, 0.1667, 0.2519], ["H", 0.3333, 0.5, 0.2519], ["H", 0.5, 0.8333, 0.2519], ["H", 0.6667, 0.6667, 0.2519], ["H", 0.6667, 0.1667, 0.2519], ["H", 0.8333, 0.5, 0.2519], ["H", 0.0, 0.8333, 0.2519], ["H", 1.0, 0.3333, 0.2519], ["Y", 0.8538, 0.5127, 0.6474], ["O", 0.0444, 0.1771, 0.6819], ["O", 0.5084, 0.7098, 0.903], ["O", 0.2186, 0.3626, 0.7894], ["Y", 0.3244, 0.547, 0.6494], ["O", 0.9891, 0.4832, 0.96], ["O", 0.5543, 0.0679, 0.9068], ["O", 0.2875, 0.8277, 0.9128], ["O", 0.1288, 0.5188, 0.9058], ["O", 0.844, 0.1638, 0.9598], ["Y", 0.0184, 0.3187, 0.93], ["In", 0.6642, 0.678, 0.6511], ["O", 0.9431, 0.6542, 0.9073], ["O", 0.1646, 0.3413, 0.9632], ["In", 0.9085, 0.4366, 0.7621], ["O", 0.9867, 0.4292, 0.8024], ["In", 0.6284, 0.7375, 0.7606], ["O", 0.1688, 0.3464, 0.6269], ["In", 0.2406, 0.8584, 0.7441], ["O", 0.559, 0.2824, 0.8429], ["O", 0.8293, 0.1603, 0.6235], ["O", 0.2157, 0.7342, 0.778], ["O", 0.7025, 0.1328, 0.7997], ["In", 0.354, 0.193, 0.8306], ["O", 0.9828, 0.6772, 0.6795], ["In", 0.1642, 0.6536, 0.9396], ["O", 0.0939, 0.4622, 0.7414], ["O", 0.8323, 0.8213, 0.6843], ["O", 0.9397, 0.6022, 0.7359], ["O", 0.4988, 0.9954, 0.9642], ["In", 0.4645, 0.5087, 0.7096], ["O", 0.1588, 0.4681, 0.6828], ["In", 0.8181, 0.6405, 0.7077], ["O", 0.5033, 0.6621, 0.68], ["Y", 0.8956, 0.7767, 0.8716], ["In", 0.8662, 0.0085, 0.7028], ["O", 0.4924, 0.9211, 0.6764], ["O", 0.3488, 0.7066, 0.6246], ["O", 0.5346, 0.2775, 0.7348], ["In", 0.0693, 0.1217, 0.8791], ["O", 0.1654, 0.8437, 0.6265], ["O", 0.4955, 0.504, 0.6272], ["O", 0.001, 0.4778, 0.626], ["In", 0.8336, 0.9898, 0.94], ["O", 0.1082, 0.9625, 0.8942], ["O", 0.8672, 0.3922, 0.6843], ["In", 0.7789, 0.3287, 0.822], ["O", 0.925, 0.9631, 0.8515], ["O", 0.7772, 0.1142, 0.6823], ["O", 0.5126, 0.0235, 0.6224], ["In", 0.8068, 0.0754, 0.7651], ["O", 0.6576, 0.3192, 0.9636], ["In", 0.7404, 0.1404, 0.8835], ["O", 0.3394, 0.6813, 0.9607], ["O", 0.7122, 0.8876, 0.7904], ["Y", 0.6297, 0.6468, 0.93], ["O", 0.9982, 0.9951, 0.9618], ["Y", 0.2977, 0.5715, 0.7777], ["Y", 0.9652, 0.297, 0.6546], ["In", 0.0692, 0.5753, 0.7043], ["O", 0.8266, 0.8277, 0.9125], ["O", 0.3878, 0.2093, 0.7874], ["O", 0.4283, 0.6506, 0.7382], ["O", 0.8865, 0.2309, 0.8471], ["Y", 0.805, 0.4719, 0.9359], ["O", 0.198, 0.2337, 0.844], ["In", 0.6864, 0.2229, 0.7027], ["O", 0.676, 0.8277, 0.6242], ["O", 0.9871, 0.1274, 0.7384], ["O", 0.6977, 0.91, 0.7319], ["O", 0.6758, 0.3536, 0.6249], ["In", 0.1183, 0.3211, 0.7159], ["O", 0.7139, 0.3909, 0.7838], ["In", 0.3171, 0.3251, 0.9415], ["Y", 0.2308, 0.7714, 0.8215], ["Y", 0.5228, 0.7247, 0.8586], ["O", 0.6433, 0.9515, 0.858], ["O", 0.8316, 0.4902, 0.8513], ["O", 0.2061, 0.024, 0.6765], ["Y", 0.4801, 0.8508, 0.9315], ["O", 0.3415, 0.1646, 0.9589], ["O", 0.2526, 0.764, 0.7084], ["In", 0.4739, 0.8247, 0.7128], ["O", 0.4858, 0.4926, 0.9608], ["In", 0.5474, 0.4173, 0.7687], ["O", 0.3111, 0.9877, 0.839], ["O", 0.5051, 0.5622, 0.7855], ["In", 0.6411, 0.4475, 0.8694], ["O", 0.672, 0.5183, 0.6756], ["O", 0.8186, 0.6591, 0.9592], ["O", 0.5072, 0.1821, 0.6799], ["In", 0.991, 0.532, 0.8794], ["O", 0.8992, 0.1179, 0.9038], ["Y", 0.0141, 0.8562, 0.6534], ["O", 0.6495, 0.5875, 0.7352], ["O", 0.1862, 0.2751, 0.9085], ["In", 0.5113, 0.1554, 0.941], ["In", 0.2509, 0.9107, 0.8793], ["O", 0.6509, 0.829, 0.9589], ["O", 0.669, 0.6447, 0.8605], ["In", 0.3463, 0.1699, 0.709], ["Y", 0.1682, 0.1678, 0.7686], ["O", 0.2992, 0.3266, 0.7331], ["Y", 0.1902, 0.1838, 0.6491], ["O", 0.0183, 0.0171, 0.6262], ["O", 0.3551, 0.1714, 0.6259], ["O", 0.1421, 0.8016, 0.9632], ["Y", 0.3529, 0.9667, 0.6531], ["O", 0.969, 0.1172, 0.796], ["O", 0.8391, 0.6852, 0.6264], ["O", 0.4646, 0.9655, 0.7441], ["O", 0.3662, 0.3431, 0.6787], ["O", 0.6113, 0.4454, 0.9115], ["In", 0.5177, 0.3371, 0.6502], ["In", 0.069, 0.3022, 0.8199], ["Y", 0.6545, 0.9864, 0.6453], ["O", 0.091, 0.7298, 0.8571], ["O", 0.7658, 0.2262, 0.7436], ["O", 0.8367, 0.3419, 0.9032], ["Y", 0.5557, 0.149, 0.7695], ["In", 0.7968, 0.0137, 0.8266], ["O", 0.2135, 0.028, 0.7413], ["Y", 0.0159, 0.8442, 0.9359], ["O", 0.3482, 0.6711, 0.8262]]}, "definitions": "The barrier for holes is the channel's valence edge less the insulator's, and that for electrons is the insulator's conduction edge less the channel's. By our own rule, the glass's valence edge passes over one filled level for every 20 anions, which in oxides usually puts it 0.2 to 0.7 eV under the highest, and with nitrogen can put it further. Its conduction edge passes over up to as many empty levels that are spread over fewer than ten atoms.", "run_times": ["r²SCAN and HSE06 on the channel's crystal (4 atoms): 11 s on 16 vCPUs (Intel Xeon).", "melt, quench and vibrations of the glass with PET-MAD, 6 runs (105 atoms): 1,404 to 2,245 s each on 4 vCPUs (AMD EPYC).", "r²SCAN relaxation of the glass in the DFT code, 6 runs (105 atoms): 129 to 662 s each on 16 vCPUs (AMD EPYC, Intel Xeon).", "levels of the glass in the DFT code, once with HSE06 and twice with dielectric-dependent PBE0, 6 runs (105 atoms): 390 to 559 s each on 16 vCPUs (Intel Xeon).", "melt and quench of the insulator on the channel with PET-MAD, 10 runs (292 atoms): 1,237 to 1,645 s each on 16 vCPUs (AMD EPYC).", "r²SCAN relaxation of the stack in the DFT code, 10 runs (382 atoms): 281 to 666 s each on 16 vCPUs (AMD EPYC, Intel Xeon)."]}